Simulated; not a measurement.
{"formula": "SrSe3", "space_group": "Aea2", "property": "relaxed structure and formation energy", "method": {"name": "r²SCAN+rVV10", "program": "dft"}, "notes": ["A learned potential took the relaxation's first steps, and DFT finished it. No distortion of lower symmetry was looked for, except any that an order of spins or orbitals brings, so the crystal may be unstable against one.", "The hull is built from a list of measured and predicted phases of these elements, in the same method. Most of those were relaxed by a learned potential and then loosely by DFT, which in a few left the potential's cell as it was.", "A label such as Se1 counts that element's sites, in the structure's order.", "The formation energy is relative to fcc Sr (ferromagnetic in r²SCAN+rVV10, unlike the real metal; the moments lower that metal by about 8 meV per Sr atom) and trigonal Se."], "caution": "Some of these results are doubtful; see the notes after them.", "structure": {"cell": {"a": 7.121, "b": 8.467, "c": 7.515}, "sites": [["Sr", "4a", 0, 0, 0], ["Se", "4a", 0, 0, 0.4626], ["Se", "8b", 0.1526, 0.1772, 0.6593]], "relaxed_in": "r²SCAN+rVV10", "before_relaxation": {"source": "a guess, made by putting other elements into another crystal's structure, and relaxing or resizing it with learned potentials", "space_group": "Aea2", "cell": {"a": 7.234, "b": 8.535, "c": 7.541}, "sites": [["Sr", "4a", 0, 0, 0], ["Se", "4a", 0, 0, 0.4633], ["Se", "8b", 0.1523, 0.1763, 0.6565]]}}, "values": {"formation_energy_eV_per_atom": -1.141, "energy_above_hull_meV_per_atom": 53, "cohesive_energy_eV_per_atom": 3.65, "band_gap_eV": 0.51, "gap_is_direct": true, "least_direct_gap_eV": 0.51, "density_g_per_cm3": 4.76, "volume_Å3_per_atom": 28.32, "magnetic_order": "none", "dimensions_of_bonding": 3, "is_polar": true, "nearest_neighbours_Å": {"Se–Se": 2.37, "Sr–Se": 3.13}, "neighbours": {"Sr": "9 Se at 3.13 to 3.57 Å [1 more Se at 4.04 Å]", "Se1": "2 Se at 2.37 Å (103° apart) and 3 Sr (1 at 3.48 and 2 at 3.57 Å)", "Se2": "1 Se at 2.37 Å and 3 Sr (1 at 3.13, 1 at 3.16 and 1 at 3.18 Å)"}, "lowest_mixture_of_other_formulas": [{"formula": "SrSe", "space_group": "Fm-3m", "share_of_atoms": 0.5, "formation_energy_eV_per_atom": -2.388, "structure_is_from": "the Materials Project"}, {"formula": "Se", "share_of_atoms": 0.5}], "energy_above_that_mixture_meV_per_atom": 53}, "notes_on_the_results": {"notes": ["With a gap as narrow as this crystal's, r²SCAN+rVV10 can put the wrong valley lowest, as it does in Ge.", "Through its 9 Se, Sr shares edges with 4 Sr, and corners with 10 Sr.", "Another structure of this formula, one built by analogy with a form of BaSe₃, in space group P-42_1m, lies 21 meV per atom below the crystal. That structure has a formation energy of −1.162 eV per atom and 25.6 Å³ per atom, and is listed with 8 atoms in its primitive cell. On its own mesh of k-points, that structure's gap is 1.4 eV in r²SCAN+rVV10.", "The relaxed crystal is itself among the listed phases, one built by analogy with a form of SrS₃.", "No moments survive from a start with parallel spins.", "The band gap is direct, at the zone-boundary point k = (0, 1, 0). Here k is in the reciprocal axes of the conventional cell.", "At its size, the gap in r²SCAN+rVV10 is typically 20 to 40% too narrow, by our tests, and can be under half the real one."], "on_the_method": {"known_error": "On compounds with a large volume per atom in our tests, it missed measured formation enthalpies by 0.06 eV per atom and volumes by 1.7% on average. Its competing phases and elements may have used any of our builds. Put on one zero, their energies agreed within 0.13 meV per atom in nine of ten, but about one magnetic run in fifty ended in another state."}}, "run_times": {"relaxation_and_ground_state": ["The learned potential PET-MAD, first guess at the structure, which DFT may not use (8 atoms): 13 s on 4 vCPUs (Intel Xeon).", "r²SCAN+rVV10 single point, 2 runs (8 atoms): 22 s (36 k-points, spin-polarised) and 29 s (192 k-points) on 4 vCPUs (Intel Xeon).", "r²SCAN+rVV10 relaxation (8 atoms, 36 k-points, 8 steps): 28 s on 4 vCPUs (Intel Xeon).", "r²SCAN+rVV10 single point with band energies (8 atoms, 96 k-points, bands at 118 k-points): 13 s on 16 vCPUs (Intel Xeon).", "r²SCAN+rVV10 single point with band energies (8 atoms, 96 k-points, bands at 20 k-points): 24 s on 4 vCPUs (Intel Xeon).", "Together these used 11 vCPU-minutes."]}}